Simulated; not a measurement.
{"formula": "BN", "space_group": "F-43m", "property": "a dopant's or impurity's charge states, levels and formation energy", "of": {"defect": "In on B's site"}, "series": ["Guests on B's site in BN (F-43m)", "In on B's site in different crystals"], "results": {"r²SCAN": {"method": {"name": "r²SCAN supercell at one k-point, searched from several starting structures in PBEsol, corrected for its size, and set against HSE06's band edges", "program": "VASP 6.6.1 for the supercells and the alignment of the band edges, and our DFT code for the host's permittivities, gap in HSE06 and competing phases, with our own scripts for the search, the relaxations and the size correction", "known_error": "As it's run here, against 16 measured levels of s and p elements on a site (12 in Si or Ge), this method was 0.09 eV off on average, or 7% of the gap (34% at worst), where guessing mid-gap is 31% off. That passed our mark. It gave no value for 2 more. The tests of the method as it's run here weren't blind: the calculation, and our rules for which values count, were refined after results on those cases had been seen, though nothing was fitted to them. Formation energies were checked only for 8 interstitial 3d metals in Si, and were 0.43 eV (16%) from measured ones on average, and mostly too low.", "formation_energies": "They are VASP's, and aren't shifted to our DFT code's, since no repeat in that code gave one. Only one of the host's elements is set by our DFT code's formation energy of the host. VASP's PAW files here are lighter, and on 247 binary compounds such files' formation energies differed from our DFT code's by 2% on average, but by up to 0.6 eV an ion in oxides."}, "values": {"stable_charges": null, "transition_levels": null, "formation_energy_with_fermi_level_at_valence_band_top_eV": null, "formation_energy_with_fermi_level_in_mid_gap_eV": null}}, "HSE06": {"method": {"name": "HSE06 supercell at one k-point, with the atoms relaxed from where r²SCAN left them after a search in PBEsol, and corrected for its size", "program": "Our DFT code, after the semilocal runs in VASP 6.6.1, with our own scripts for the search, the relaxations and the size correction", "known_error": "As it's run here, against 18 measured levels of s and p elements on a site (13 in Si or Ge), this method was 0.08 eV off on average, or 9% of the gap (36% at worst), and mostly too high, where guessing mid-gap is 32% off. That passed our mark. The tests of the method as it's run here weren't blind: the calculation, and our rules for which values count, were refined after results on those cases had been seen, though nothing was fitted to them."}, "values": {"stable_charges": null, "transition_levels": null}}, "DD-RSH-CAM": {"method": {"name": "DD-RSH-CAM supercell at one k-point, with the atoms relaxed from where r²SCAN left them after a search in PBEsol, and corrected for its size", "program": "Our DFT code, after the semilocal runs in VASP 6.6.1, with our own scripts for the search, the relaxations and the size correction", "known_error": "As it's run here, against 16 measured levels of s and p elements on a site (13 in Si or Ge), this method was 0.10 eV off on average, or 10% of the gap (42% at worst), and mostly too high, where guessing mid-gap is 31% off. That passed our mark. It gave no value for 2 more. The tests of the method as it's run here weren't blind: the calculation, and our rules for which values count, were refined after results on those cases had been seen, though nothing was fitted to them."}, "values": {"stable_charges": null, "transition_levels": null}}}, "agreement": "No functional gave this defect settled charges or levels, so there are none to compare.", "explaining_quantities": {"about": "These are for the first supercell, and the charges that came out stable, except those whose energy is only an estimate. Each functional relaxes from the last one's structure, and stops once it's predicted to gain under 8 meV more (16 in r²SCAN, after its first step), so distances may be a few hundredths of an Å off its own minimum, or still the last one's. One k-point can split bonds that should be equal, by as much as 6% for a soft centre in a narrow gap, and so a splitting of that size doesn't show a real distortion. A guest's move off its site may be false too. Orbitals are Kohn–Sham ones at the supercell's one k-point, which misses the band edges, and count from that functional's own valence-band top with no correction for the cell's charge, so they aren't transition levels. The nearest atoms needn't all be bonded.", "host_band_edges_on_r²SCAN's_structure_with_the_mean_potentials_aligned": {"r²SCAN": {"valence_band_top_eV": 0.0, "conduction_band_bottom_eV": 4.98}, "HSE06": {"valence_band_top_eV": -0.7, "conduction_band_bottom_eV": 5.09}}, "r²SCAN": {"moments_and_shares": "within VASP's atomic spheres", "nearest_atoms_of_the_replaced_atom_Å": {"N": [1.56, 1.56, 1.56, 1.56]}, "by_charge": {"0": {"is_settled": false, "nearest_atoms_Å": {"N": [1.9, 1.91, 1.91, 1.91]}, "guest_off_its_site_Å": 0.01, "largest_move_of_a_host_atom_Å": 0.35, "the_cell's_moment_μB": 0, "highest_filled_orbital": {"eV": 0.13, "percent_on_the_guest": 9}, "lowest_empty_orbital": {"eV": 5.72, "percent_on_the_guest": 3}}}}, "HSE06": {"moments_and_shares": "Hirshfeld's and Voronoi's, in our DFT code", "nearest_atoms_of_the_replaced_atom_Å": {"N": [1.56, 1.56, 1.56, 1.56]}, "by_charge": {"0": {"is_settled": false, "nearest_atoms_Å": {"N": [1.9, 1.9, 1.9, 1.9]}, "guest_off_its_site_Å": 0.01, "largest_move_of_a_host_atom_Å": 0.34, "the_cell's_moment_μB": 0, "highest_filled_orbital": {"eV": 0.07, "percent_on_the_guest": 4}, "lowest_empty_orbital": {"eV": 6.55, "percent_on_the_guest": 1}}}}, "DD-RSH-CAM": {"moments_and_shares": "Hirshfeld's and Voronoi's, in our DFT code", "nearest_atoms_of_the_replaced_atom_Å": {"N": [1.56, 1.56, 1.56, 1.56]}, "by_charge": {"+2": {"is_settled": false, "nearest_atoms_Å": {"N": [1.91, 1.91, 1.94, 1.94]}, "guest_off_its_site_Å": 0.0, "largest_move_of_a_host_atom_Å": 0.38, "the_cell's_moment_μB": 2, "moment_on_the_guest_μB": 0.11, "highest_filled_orbital": {"eV": -0.31, "percent_on_the_guest": 0}, "lowest_empty_orbital": {"eV": 0.95, "percent_on_the_guest": 7}}, "0": {"is_settled": false, "nearest_atoms_Å": {"N": [1.9, 1.9, 1.9, 1.91]}, "guest_off_its_site_Å": 0.01, "largest_move_of_a_host_atom_Å": 0.34, "the_cell's_moment_μB": 0, "highest_filled_orbital": {"eV": 0.04, "percent_on_the_guest": 4}, "lowest_empty_orbital": {"eV": 7.33, "percent_on_the_guest": 1}}}}}, "structure": {"host": {"relaxed_in": "r²SCAN", "relaxed_by": "our DFT code", "cell": {"a": 3.61}, "sites": [["B", "4a", 0, 0, 0], ["N", "4c", 0.25, 0.25, 0.25]], "starting_structure": "a measured one from the Crystallography Open Database"}, "defect_in_r²SCAN": {"supercell_vectors_Å": [[-7.219, 0.0, 7.219], [0.0, 7.219, 7.219], [-7.219, 7.219, 0.0]], "the_16_nearest_atoms_from_the_guest_by_charge_Å": {"0, not settled": [["N", 1.1, -1.1, -1.09], ["N", -1.1, 1.1, -1.09], ["N", 1.1, 1.1, 1.11], ["N", -1.1, -1.1, 1.11], ["B", 1.86, -0.04, -1.85], ["B", 0.03, -1.86, -1.85], ["B", -1.86, 0.03, -1.85], ["B", -0.04, 1.86, -1.85], ["B", 1.86, -1.86, -0.03], ["B", 1.86, 1.86, 0.04], ["B", -1.86, 1.86, -0.03], ["B", -1.86, -1.86, 0.04], ["B", 1.86, 0.03, 1.86], ["B", 0.03, 1.86, 1.86], ["B", -0.03, -1.86, 1.86], ["B", -1.86, -0.03, 1.86]]}}}, "notes": {"on all the methods": ["Charges from +2 to −2 were calculated, in a supercell of 128 atoms whose images lie 10.2 Å apart. There, at one mean-value k-point, away from Γ, VASP relaxed 15 defect structures with PBEsol, and then, with r²SCAN, the best at each charge that the defect held. A relaxation stops, often at its first step in the second functional, once it is predicted to gain under 4 meV more in the first or 8 meV in the second (16 after its first step), and that gain is counted. One that runs out of steps may have up to 50 meV left. The size correction (after Kumagai and Oba) uses a static permittivity of 6.9.", "An electron that might trap itself beside it wasn't sought.", "Only the nearest neighbours are listed, so longer bonds may be left out.", "Every value leaves out spin–orbit coupling, which in r²SCAN hardly changes the host's gap.", "The host was relaxed with its symmetry kept. On a coarser k-mesh that both codes took, VASP's gap with the supercell's PAW files differs from our DFT code's in HSE06 by −0.008 eV (−0.1%), and in DD-RSH-CAM by −0.005 eV (−0.1%).", "DD-RSH-CAM's share of exact exchange comes from the electronic permittivity in r²SCAN, and wasn't made self-consistent. Fitted to the screening in the random-phase approximation on r²SCAN's bands, its inverse range is 1.65 Å⁻¹.", "The search can miss a lower structure. In the quickest 59 settled defects of a random sample, twelve further random starting structures at each charge that they held lowered the least energy at some Fermi level by over 0.1 eV in 8, in r²SCAN's first supercell, and by up to 1.3 eV (26% of that gap). This record's search had no such random structures.", "To scale any error here, 0.1 eV is 1.7% of this crystal's gap in HSE06. The tests and other runs of ours that the methods' notes cite mostly used earlier builds of the programs."], "on r²SCAN": ["The band edges are HSE06's, by our DFT code, 5.8 eV apart, with the top placed by VASP. Aligned by the mean electrostatic potential, HSE06's valence-band top lies 0.70 eV below r²SCAN's, and its conduction-band bottom 0.11 eV above r²SCAN's, whose gap is 4.98 eV with the supercell's settings. Unless it is said below, a deep level stays put while those edges move, so its depth changes by that edge's shift.", "The defect's levels aren't settled, since the search for a trapped hole found, as its lowest, one that has at most a quarter of its orbital on any one atom, and whose depth this method can't give. Such a carrier can still be a small polaron that one atom shares with its neighbours. By r²SCAN or r²SCAN+rVV10, with the self-interaction taken out, most that we examined had over two thirds of their orbital on seven atoms.", "What follows is what came out all the same, and none of it is settled. The states that are counted give no level in the gap.", "At a charge of 0, it has 4 N at 1.91 Å, where B had 4 N at 1.56 Å.", "Formation energy, not settled: 9.08 eV with the Fermi level in mid-gap (9.08 eV at the valence-band top and 9.08 eV at the conduction-band bottom), under the conditions of growth that favour the defect most, with chemical potentials, counted from the elements at 0 K, of 0.00 eV for In and −1.60 eV for B, in equilibrium with elemental In and N₂ gas at 1000 K and 1 bar.", "These further numbers aren't settled. A state at a charge of +1 isn't counted, since a carrier might trap itself more deeply. If it is counted, then by r²SCAN's own states, at +2, +1 and 0, (+1/0) lies 0.59 eV above the valence-band top. At a charge of +1 the search for a trapped hole found one that is bound by 0.44 eV, but only 17% of it lies on its leading atom. The distortion that traps the hole costs 0.32 eV, so that its light would peak at 5.03 eV.", "The chemical potentials rest on energies at 0 K in r²SCAN, by our DFT code, of the elements, the host and any competing phases, each relaxed within its symmetry and searched for lower magnetic states in small cells. Those phases were picked from lists of known and predicted crystals by earlier calculations and learned potentials' estimates, so one may have been missed. Unmeasured cells that seem to be only the host with a little of the guest weren't counted."], "on HSE06": ["The defect's levels aren't settled, since the search for a trapped hole found, as its lowest, one that has at most a quarter of its orbital on any one atom, and whose depth this method can't give. Such a carrier can still be a small polaron that one atom shares with its neighbours. By r²SCAN or r²SCAN+rVV10, with the self-interaction taken out, most that we examined had over two thirds of their orbital on seven atoms. What follows is what came out all the same, and none of it is settled.", "Our DFT code then relaxed the perfect cell and three of the defect's structures in HSE06, on the same lattice. The perfect cell's atoms hardly moved. The valence-band top is the perfect cell's highest level, moved by HSE06's step from its k-point to the true top, and the gap of 5.8 eV is HSE06's by our DFT code.", "At each structure's end our DFT code searched for a lower electronic state, with the net spin free. The atoms were held in that search, so it can miss a state that is lower only once they have moved. At a charge of +2 that search, which begins afresh, ended 0.04 eV higher, so it says little of the state that counts.", "The states that are counted give no level in the gap.", "Counting from the valence-band top, the study from r²SCAN's energies, in the same gap, has no level in the gap.", "At a charge of 0, it has 4 N at 1.90 Å, where B had 4 N at 1.56 Å.", "The defect's own relaxation in HSE06 gained 0.03 eV at +2 and 0.00 eV at 0.", "These further numbers aren't settled. A state at a charge of +1 isn't counted, since a carrier is held only weakly or loosely, and a distortion that wasn't calculated might trap it. If it is counted, then by HSE06's own states, at +2, +1 and 0, (+1/0) lies 0.06 eV above the valence-band top."], "on DD-RSH-CAM": ["The defect's levels aren't settled, since the search for a trapped hole found, as its lowest, one that has at most a quarter of its orbital on any one atom, and whose depth this method can't give. Such a carrier can still be a small polaron that one atom shares with its neighbours. By r²SCAN or r²SCAN+rVV10, with the self-interaction taken out, most that we examined had over two thirds of their orbital on seven atoms. What follows is what came out all the same, and none of it is settled.", "Our DFT code then relaxed the perfect cell and three of the defect's structures in DD-RSH-CAM, on the same lattice. The perfect cell's atoms hardly moved. The valence-band top is the perfect cell's highest level, moved by DD-RSH-CAM's step from its k-point to the true top, and the gap of 6.5 eV is DD-RSH-CAM's by our DFT code. DD-RSH-CAM's share of exact exchange falls from 100% at short range to 22% at long range, which is the inverse of the crystal's electronic permittivity, and is half way between at 0.3 Å.", "At each structure's end our DFT code searched for a lower electronic state, with the net spin free. The atoms were held in that search, so it can miss a state that is lower only once they have moved. For the states that count it found none more than 0.03 eV lower.", "As the Fermi level rises through the gap, the defect's charge goes from +2 to 0. (+2/0) isn't settled: at a charge of +1, a further electron may well be held like the one before it, but this method can't show by how much. Whatever that state's energy, the charges +2 and 0 cross 0.00 eV above the valence-band top and 6.54 eV below the conduction-band bottom. The charge of 0 may not be stable at all, since the state at a charge of +1 may lie lower.", "Counting from the valence-band top, the study from r²SCAN's energies, in HSE06's gap of 5.8 eV, has no level in the gap.", "At a charge of 0, it has 4 N at 1.90 Å, where B had 4 N at 1.56 Å. At a charge of +2, with two unpaired electrons and 32% of the atoms' spin on two N, it has 4 N at 1.91 to 1.94 Å, where B had 4 N at 1.56 Å.", "The defect's own relaxation in DD-RSH-CAM gained 0.06 eV at +2 and 0.00 eV at 0.", "These further numbers aren't settled. A state at a charge of +1 isn't counted, since a carrier is held only weakly or loosely, and a distortion that wasn't calculated might trap it. If it is counted, then by DD-RSH-CAM's own states, at +2, +1 and 0, (+2/+1) lies 0.39 eV inside the valence band, and (+1/0) lies 0.40 eV above the valence-band top."]}, "run_times": ["HSE06 single point, with a search for lower states, in our DFT code (128 atoms): 215 s on 8 vCPUs (AMD EPYC).", "HSE06 relaxation, with a search for lower states, in our DFT code, 4 runs (128 atoms): 81 to 880 s each on 8 vCPUs (AMD EPYC, Intel Xeon).", "HSE06 band edges of the host in our DFT code (2 atoms): 5 s on 16 vCPUs (AMD EPYC).", "DD-RSH-CAM single point, with a search for lower states, in our DFT code (128 atoms): 271 s on 8 vCPUs (AMD EPYC).", "DD-RSH-CAM relaxation, with a search for lower states, in our DFT code, 4 runs (128 atoms): 178 to 2,150 s each on 8 vCPUs (AMD EPYC, Intel Xeon).", "DD-RSH-CAM band edges of the host in our DFT code (2 atoms): 8 s on 16 vCPUs (AMD EPYC)."]}